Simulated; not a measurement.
{"formula": "Ca3Mn2O7", "space_group": "Cmcm", "property": "altermagnetism and spin splitting", "method": {"name": "r²SCAN+U (U = 1.7 eV on Mn)", "program": "dft", "known_error": "Its classing of a given order agreed with a second analysis for all 137 antiferromagnets in our tests, so it is as sure as the calculated order and structure."}, "notes": ["The remaining notes are on the crystal's structure and ground state.", "In our tests on oxides, the gap in r²SCAN with a U missed measured ones by 0.5 eV on average, and was about as often too wide as too narrow.", "r²SCAN+U can choose the wrong magnetic order, or give one to a crystal that really has none."], "caution": "Some of these results are doubtful; see the notes after them.", "values": {"is_altermagnet": false, "largest_spin_moment_within_a_sphere_μB": 2.51, "best_other_order_less_best_altermagnet_meV_per_magnetic_atom": -0.3}, "structure": {"cell": {"a": 19.068, "b": 5.318, "c": 5.237}, "sites": [["Ca", "4c", 0, 0.2447, 0.25], ["Ca", "8g", 0.1854, 0.2387, 0.25], ["Mn", "8g", 0.0986, 0.7482, 0.25], ["O", "4c", 0, 0.683, 0.25], ["O", "8e", 0.0849, 0, 0], ["O", "8e", 0.3886, 0, 0], ["O", "8g", 0.1964, 0.7999, 0.25]], "relaxed_in": "r²SCAN+U (U = 1.7 eV on Mn)", "starting_structure": "a calculated one from the Materials Project"}, "ground_state": {"method": "r²SCAN+U", "program": "dft", "energy_above_hull_meV_per_atom": 10, "magnetic_order": "antiferromagnetic"}, "notes_on_the_results": {"notes": ["In the calculated order, spins are opposed in all of the Mn–Mn pairs at 3.72 Å and in all at 3.75 Å. The real crystal's pattern can be another.", "It isn't an altermagnet, since a translation takes one spin's atoms to the other's, which makes the two spins' bands the same at every k-point. Of the orders that were searched, the best altermagnet lies within 0.5 meV per Mn of it, which is too close to rank. That compares the best order of each sort on the structure and k-points of the search's rougher runs, and so leaves out what each gains by relaxing. The two oppose about the same shares of the near pairs of spins, so a list of orders by those shares may show them as one."]}}